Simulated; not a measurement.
{"formula": "BaY4Si5O17", "space_group": "P2_1/m", "property": "point defect", "of": {"defect": "Ba on Y's site", "site": ["Y", "4f", 0.3523, 0.6584, 0.0185]}, "method": {"name": "r²SCAN supercell at one k-point, searched from several starting structures in PBEsol, relaxed in VASP, given its energies by single points in our DFT code, corrected for its size, and set against HSE06's band edges", "program": "VASP 6.6.1 for the supercells' structures, with our DFT code for their energies, our DFT code for the band edges and the permittivity, and pydefect 0.10.1 for the correction", "known_error": "This sort of defect wasn't checked systematically, but donors' levels deeper than 0.1 eV were 0.4 eV from measured ones on average, and anion vacancies' 0.6 eV, and localised holes were up to 0.8 eV too deep; formation energies were 0.5 eV off for Schottky and Frenkel pairs, nearly all in halides, and a like calculation of neutral oxygen vacancies was 0.8 eV off. All those tests but the oxygen vacancies' had VASP's energies for the supercells, and not our DFT code's. The cells weren't relaxed again in our DFT code, which would usually change the energies only slightly. A capture's relaxation and emission peak are more sensitive to that."}, "notes": ["The remaining notes are on the crystal's structure and ground state.", "The gap in r²SCAN is typically 20 to 30% too narrow, by our tests."], "caution": "Some of these results are doubtful; see the notes after them.", "structure": {"cell": {"a": 5.542, "b": 19.794, "c": 6.881, "beta": 106.65}, "sites": [["Ba", "2e", 0.2433, 0.25, 0.3107], ["Y", "4f", 0.3011, 0.0389, 0.6182], ["Y", "4f", 0.3523, 0.6584, 0.0185], ["Si", "2e", 0.0644, 0.25, 0.7807], ["Si", "4f", 0.1968, 0.0608, 0.0956], ["Si", "4f", 0.2284, 0.6358, 0.4927], ["O", "2a", 0, 0, 0], ["O", "2e", 0.3559, 0.25, 0.9186], ["O", "2e", 0.8665, 0.25, 0.9142], ["O", "4f", 0.0184, 0.1837, 0.6304], ["O", "4f", 0.0437, 0.1284, 0.1151], ["O", "4f", 0.1031, 0.5635, 0.5188], ["O", "4f", 0.3624, 0.6735, 0.703], ["O", "4f", 0.3696, 0.0732, 0.9412], ["O", "4f", 0.3741, 0.0342, 0.3131], ["O", "4f", 0.4194, 0.6295, 0.3516]], "relaxed_in": "r²SCAN", "starting_structure": "a calculated one from the Materials Project"}, "values": {"host_band_gap_eV": 6.64, "stable_charges": [0, -1], "further_charges_may_be_stable": true, "transition_levels": [{"charges": "0/-1", "above_valence_band_eV": 1.74, "below_conduction_band_eV": 4.9, "kind": "hole localised at the defect"}], "formation_energy_with_fermi_level_at_valence_band_top_eV": {"0": 2.43, "-1": 4.17}, "formation_energy_with_fermi_level_in_mid_gap_eV": 0.84, "growth_for_these_energies": {"favours_the_defect": "most", "chemical_potentials_from_elements_at_0_K_eV": {"Ba": -6.09, "Y": -8.32}, "in_equilibrium_with": ["O₂ gas at 1000 K and 1 bar", "solid Y₂Si₂O₇ from the Materials Project", "solid BaY₂Si₃O₁₀ from the Materials Project"]}, "opposite_growth": {"chemical_potentials_from_elements_at_0_K_eV": {"Ba": -2.53, "Y": -2.98}, "in_equilibrium_with": ["elemental Si", "solid Y₂Si₂O₇ from the Materials Project", "solid BaY₂Si₃O₁₀ from the Materials Project", "solid Y₂SiO₅ from the Materials Project"], "adds_to_formation_energy_eV": 1.78}, "unpaired_electrons": {"0": 1, "-1": 0}, "capture_of_a_carrier": {"charge_before": 0, "captures": "electron", "zero_phonon_line_eV": 4.9, "relaxation_energy_eV": 1.32, "mean_phonon_energy_meV": 73, "huang_rhys_factor": 18.1, "classical_barrier_to_nonradiative_capture_eV": 2.43, "emission_peak_if_radiative_eV": 3.58, "emission_width_at_300_K_eV": 0.77}}, "ground_state": {"method": "r²SCAN", "program": "our DFT code", "energy_above_hull_meV_per_atom": 0, "magnetic_order": "none"}, "notes_on_the_results": {"notes": ["Charges from +3 to −1 were calculated, in a supercell of 162 atoms whose images lie 10.0 Å apart. There, at one mean-value k-point, away from Γ, VASP relaxed 17 defect structures with PBEsol, and then, with r²SCAN, the best at each charge that the defect held. A relaxation stops, often at its first step in the second functional, once it is predicted to gain under 4 meV more in the first or 8 meV in the second, and that gain is counted. One that runs out of steps may have up to 50 meV left. The size correction (after Kumagai and Oba) uses a static permittivity of 8.8 to 10.8 by axis. Of two sites it is on the one that is lowest at a charge of −1, by 0.25 eV in PBEsol. Its other charges were started only there, and on another site its levels may differ.", "Aligned by the mean electrostatic potential, HSE06's valence-band top lies 0.81 eV below r²SCAN's, and its conduction-band bottom 0.28 eV above r²SCAN's, whose gap is 5.56 eV with the supercell's settings. Unless it is said below, a deep level stays put while those edges move, so its depth changes by that edge's shift.", "The formation energies and levels are from single points in our DFT code with r²SCAN, at the same k-point, on the structures that VASP relaxed: the perfect cell's and the defect's at charges of +1, 0 and −1, and also as the trapped hole distorts it. The elements' energies are our DFT code's too, as the chemical potentials are. The structures, the spins, the orbitals that decide which states count and the relaxation that follows a capture are VASP's. So are r²SCAN's own gap and band edges above, and the energy by which the perfect crystal traps a carrier, which therefore compares only roughly with the energies here.", "At the level (0/−1) the hole is localised on a single O (one with 2 Ba and 1 Si neighbours). Its energy is taken from the orbital that it empties, in the distorted cell with that orbital filled, since r²SCAN would spread it out, and moves with the valence-band top from r²SCAN to HSE06. It isn't known whether the defect can turn positive, since no starting structure put a second hole into the first one's distortion.", "At a charge of −1, it has 6 O at 2.52 to 2.76 Å, where Y had 6 O at 2.20 to 2.39 Å, and lies 0.3 Å off the site. At a charge of 0 the defect has the localised hole. 80% of its orbital is on one O, with 7% on another O nearby. The first O's bond to Si, of 1.59 Å, lengthens by 0.07 Å, and its 2 bonds to Ba, of 2.57 Å, lengthen by between 0.12 and 0.25 Å.", "At a charge of 0 the defect can capture an electron from the conduction-band bottom, which frees 4.90 eV. The atoms then move, by 3.9 amu^½ Å in mass-weighted distance, and give 1.32 eV to phonons, so the emission peaks at 3.58 eV. Of that relaxation, 0.26 eV is the correction for the cell's size, mostly for the ions' polarisation beyond it. The motion and its forces are only those within the cell. By the forces that set off that motion, the phonons' mean energy is 73 meV, and so the Huang–Rhys factor is 18. That makes the band 0.73 eV wide at half its height in the cold, and 0.77 eV at 300 K. The two states' parabolas cross 2.4 eV up, which is the classical barrier to capture without light. Any error in HSE06's gap passes into these energies. Stiff modes rule the phonons' mean energy, so the Huang–Rhys factor is a lower bound. The electron is taken from its band's edge, though by this method it first traps itself in this crystal, by 0.44 eV, which would lower the zero-phonon line by as much. In our tests in GaN, this method's emission peaks were 0.15 to 0.9 eV too low.", "By this method a hole also traps itself in the perfect crystal, by 1.13 eV, so no more than the rest of its depth binds it to the defect.", "O₂ is taken as no richer than at 1000 K and 1 bar, and all else is at 0 K. With the Fermi level less than 2.48 eV below the conduction-band bottom its energy is below zero, so it would form until it had pushed the Fermi level back. The supercell's shape and volume were held, and the strain around this Ba reaches its images, so the formation energies may be too high or too low.", "Only the nearest neighbours are listed, so longer bonds may be left out. HSE06 often makes so wide a gap too narrow, by a few tenths of an eV or, in the widest, by over 2 eV, so levels may lie further from one edge or both than is given, and one just inside the true gap may be missed. The edges' error also passes into the formation energies of charged states, and of those with a shallow or localised carrier."]}, "run_times": {"this_property": ["Our DFT code, r²SCAN single point (54 atoms, 12 k-points): 11 s on 16 vCPUs (AMD EPYC).", "Our DFT code, r²SCAN single point, 5 runs (162 atoms, 1 k-point): from 98 s to 4.7 min (spin-polarised, charged cell) on 4 vCPUs (Intel Xeon), summing to 15 min.", "Our DFT code, HSE06 single point with band energies (54 atoms, 10 k-points, bands at 2 k-points): 4.4 min on 32 vCPUs (AMD EPYC).", "Our DFT code, r²SCAN single point with band energies (54 atoms, 24 k-points, bands at 4 k-points): 20 s on 16 vCPUs (AMD EPYC).", "Our DFT code, r²SCAN single point with band energies (54 atoms, 24 k-points, bands at 13 k-points): 1.8 min on 4 vCPUs (Intel Xeon).", "Our DFT code, r²SCAN DFPT Γ-point phonons, permittivity and Born charges with their ground state (54 atoms, 12 k-points, further k-points of its own for the field's response): 5.2 min on 16 vCPUs (AMD EPYC).", "pydefect, finite-size charge corrections, 27 runs: 2 to 6 s each on 4 vCPUs, summing to 1.7 min.", "Its runs, timed or not, include those on the perfect crystal, and any on an element, but not those behind its hull of competing phases."]}}